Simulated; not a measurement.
{"material": "amorphous SiO₂/largely crystalline HfO₂ with an oxide layer of 50% In and 50% Nd", "family": "dipole layers between amorphous silica and largely crystalline hafnia", "design": {"dopant": "Nd", "codopant": "In", "share": 50}, "added_cations_1e14_per_cm2": {"In": 3.63, "Nd": 3.63}, "method": "Learned potentials made this structure. NEP89 quenched the two films, and PET-MAD relaxed them, and then, with every mass set to 25 u, melted the middle of the stack at 5000 K, held it at 3200 K for 4.5 ps, cooled it to 1400 K in 9 ps and then to 100 K, and relaxed it. r²SCAN in our DFT code at 500 eV (PAW, Γ point, dipole correction) then relaxed it for up to 12 steps, towards 0.12 eV/Å. Atoms tagged 0 stayed where the potentials put them, and those tagged 2 moved as one body. The undoped stacks' and crystalline oxides' values were calculated beforehand in our DFT code, with the same PAW files. A threshold shift is the vacuum step of a blank, which is the same stack with a layer of HfO₂, less this stack's. The learned potential is poor for open 4f shells, so it melted La in place of Nd, and only the DFT relaxation tells the two apart. There Nd is trivalent, with its 4f electrons held in the core, so their levels are left out of the gap.", "check_against_measurements": "This method missed its check: for six elements, differences between mean shifts were 0.32 V off, where 0.25 was allowed and predicting no change gives 0.44. That supports a large change's direction, and not its size. The other quantities are unchecked. No measured shift was compared for In. No measured shift was compared for Nd.", "limits": "There is no silicon channel, gate metal or fixed charge, and the layer was put at the interface by hand. The potentials have no explicit long-range electrostatics. PET-MAD's energies favour large dipoles more than r²SCAN's do, so it probably exaggerates differences between layers. The slab's free faces can set its gap. The melt's height is fixed by an assumed volume for each oxide, which the added thickness mostly repeats.", "note": "This is one small glass. Its step scatters from glass to glass by 0.6 to 1.2 V, depending on the layer, so only the mean of many is a prediction. A state's shares are as our DFT code divides it among the atoms, and another division would give other shares.", "caution": "Some of these results are doubtful; see the notes after them.", "zero_of_the_shifts": "The blank only adds HfO₂ to HfO₂, which should shift nothing, yet its vacuum step lies 0.26 ± 0.05 V from that of the stack with no layer, for an unknown cause. So the zero of these shifts is unsure by about that much, and those from the blank were mostly more negative than the measured ones.", "threshold_shift_of_all_cells_V": {"mean": -0.443, "standard_error": 0.072, "cells": 127, "mean_from_the_stack_with_no_layer": -0.181}, "r2SCAN": {"vacuum_step_hafnia_less_silica_eV": -2.257, "slab_gap_eV": 2.95, "highest_filled_state_shares": {"O": 0.95, "Si": 0.03, "Hf": 0.0, "Nd": 0.02, "In": 0.0}, "lowest_empty_state_shares": {"O": 0.58, "Si": 0.05, "Hf": 0.03, "Nd": 0.03, "In": 0.31}, "threshold_shift_V": 1.241, "largest_force_left_eV_per_angstrom": 1.111, "dopants": {"In": {"effective_coordination_number": 4.32, "oxygen_bond_angstrom": 2.099, "share_of_its_oxygens_on_Si": 0.6, "share_of_its_oxygens_on_Hf": 0.33}, "Nd": {"effective_coordination_number": 4.99, "oxygen_bond_angstrom": 2.336, "share_of_its_oxygens_on_Si": 0.47, "share_of_its_oxygens_on_Hf": 0.53}}, "Si_O_Si_bridges": 39, "oxygens_on_one_Si": 18, "O_O_bonds": 0}, "structure_from_the_learned_potentials": {"cell_angstrom": [10.5, 10.5, 29.0], "elements": "O Si O O O Si Si Si Si O O Si O O O O Si O O O O O O Si O Si O O O O O Si O O O O Si O O Si O O Si O Si Si O O O Si Si Si Si O Si Si O Si O O O Si Si O O O O O O O O O O Hf O O O Hf Hf Hf O O O Hf O O O O Hf Hf Hf Hf O Hf Hf O O O O O Hf Hf O O O Hf Hf Hf O O O O O O O Hf O O O O O O O Hf O O Hf Hf Hf O O Hf O O O O Hf O O O O O O Hf O O Nd O In Nd In O In O O Nd O Nd In O O O O O", "tags": "10011101111111000001100011010111011110101011100001010001110100000111000122221112212121111111212211222121222122221112111221121212211122112211221211111111111111111111", "positions_angstrom": [[5.728, 4.959, 14.986], [4.524, 10.298, 5.693], [1.972, 4.996, 6.239], [3.133, 0.066, 9.468], [1.711, 2.908, 12.42], [9.544, 3.697, 15.207], [3.104, 3.962, 6.81], [0.412, 6.312, 11.887], [5.666, 9.139, 11.266], [1.192, 8.786, 9.712], [10.313, 4.815, 12.286], [1.732, 10.233, 10.199], [8.294, 4.612, 14.789], [7.194, 2.996, 10.27], [4.598, 0.019, 7.331], [3.506, 0.895, 5.03], [0.924, 6.164, 6.704], [7.426, 4.479, 6.086], [9.435, 8.549, 8.403], [3.824, 3.578, 13.842], [8.188, 0.308, 14.922], [1.912, 10.171, 6.635], [0.801, 6.593, 8.274], [9.848, 1.529, 6.038], [9.534, 10.398, 11.968], [0.6, 8.055, 14.626], [3.828, 8.836, 5.469], [6.792, 7.926, 11.468], [4.62, 3.964, 6.142], [6.69, 3.042, 13.411], [3.331, 1.092, 13.908], [0.095, 7.705, 9.246], [3.237, 8.404, 7.988], [10.044, 2.722, 13.962], [5.161, 10.165, 16.024], [1.486, 7.123, 15.567], [6.933, 4.551, 13.936], [7.57, 10.186, 7.286], [9.767, 2.41, 11.349], [2.565, 8.672, 6.513], [0.622, 0.848, 9.844], [9.697, 3.078, 6.444], [0.088, 3.22, 12.489], [4.112, 2.359, 11.59], [6.487, 6.276, 11.415], [2.15, 1.126, 5.913], [9.974, 0.565, 7.351], [9.91, 5.659, 6.32], [6.497, 2.114, 6.674], [3.196, 2.402, 12.935], [7.138, 0.727, 6.103], [9.746, 0.894, 10.713], [8.919, 4.444, 6.792], [8.658, 4.427, 8.411], [4.135, 9.626, 8.616], [7.336, 4.292, 9.346], [4.513, 8.723, 12.297], [4.466, 3.981, 15.266], [6.092, 4.233, 8.288], [1.86, 10.34, 11.765], [2.488, 2.455, 6.809], [8.942, 10.105, 8.169], [6.124, 3.7, 6.745], [1.508, 7.546, 6.03], [8.492, 1.073, 5.258], [7.358, 5.665, 10.209], [8.651, 0.387, 9.592], [0.164, 7.388, 13.164], [3.309, 4.565, 8.275], [6.03, 0.002, 5.157], [0.724, 1.404, 5.18], [1.777, 1.724, 16.558], [3.62, 2.683, 22.152], [5.37, 3.8, 22.433], [0.124, 5.21, 21.951], [5.364, 5.171, 23.902], [0.104, 9.439, 18.239], [8.701, 2.743, 18.52], [7.085, 5.52, 19.746], [7.123, 1.217, 23.543], [7.121, 10.46, 21.961], [9.059, 2.689, 16.413], [1.869, 10.421, 23.915], [5.329, 2.826, 18.701], [7.118, 7.934, 22.144], [5.357, 9.318, 20.163], [3.762, 1.457, 18.255], [7.076, 5.75, 12.848], [1.771, 8.081, 18.734], [3.659, 0.096, 19.829], [0.188, 5.402, 19.845], [1.922, 2.624, 18.516], [3.609, 5.211, 21.952], [1.614, 5.512, 16.676], [8.874, 3.799, 22.436], [8.867, 5.174, 23.903], [3.018, 6.604, 18.008], [5.367, 4.078, 20.322], [8.876, 10.421, 23.913], [5.371, 10.422, 23.916], [5.368, 9.052, 22.443], [3.546, 5.443, 19.829], [3.617, 10.459, 21.959], [3.321, 9.324, 18.242], [0.123, 2.684, 22.154], [3.614, 6.462, 23.537], [1.871, 3.801, 22.44], [0.05, 0.246, 19.869], [0.122, 10.461, 21.955], [0.117, 7.935, 22.147], [5.374, 2.364, 23.963], [1.863, 7.614, 23.966], [0.691, 4.292, 18.135], [7.392, 9.373, 18.199], [5.422, 1.354, 20.086], [3.622, 1.214, 23.543], [7.007, 1.526, 18.039], [6.439, 10.474, 11.826], [0.165, 6.829, 18.165], [1.873, 2.364, 23.97], [5.368, 7.611, 23.965], [1.836, 6.638, 20.206], [7.03, 4.03, 18.362], [7.116, 6.464, 23.532], [8.916, 6.579, 20.11], [7.113, 5.21, 21.947], [7.061, 0.086, 19.796], [8.869, 9.052, 22.439], [0.123, 1.213, 23.543], [3.595, 3.938, 18.472], [9.719, 8.648, 15.224], [8.908, 7.988, 18.656], [7.125, 2.685, 22.149], [8.864, 7.614, 23.964], [9.014, 4.034, 20.096], [1.883, 1.271, 20.001], [1.866, 9.052, 22.44], [3.616, 7.935, 22.153], [7.39, 6.773, 18.113], [5.278, 6.513, 19.652], [1.867, 5.172, 23.914], [8.872, 2.364, 23.97], [8.905, 9.285, 20.294], [0.117, 6.466, 23.537], [3.266, 4.705, 16.018], [10.487, 1.681, 18.367], [3.306, 4.689, 10.435], [8.7, 1.316, 19.999], [3.566, 0.908, 16.131], [8.338, 9.173, 13.232], [3.013, 9.642, 13.184], [1.935, 6.138, 11.513], [6.186, 2.036, 11.688], [0.274, 4.646, 15.526], [10.064, 6.976, 10.625], [5.37, 8.052, 17.845], [4.967, 5.895, 11.222], [10.332, 0.441, 16.042], [6.683, 1.087, 15.968], [1.518, 9.434, 14.555], [5.29, 9.189, 9.675], [1.806, 9.32, 20.338], [1.827, 4.023, 20.331], [5.046, 2.655, 16.139]]}, "structure_after_r2SCAN": {"cell_angstrom": [10.5, 10.5, 29.0], "elements": "O Si O O O Si Si Si Si O O Si O O O O Si O O O O O O Si O Si O O O O O Si O O O O Si O O Si O O Si O Si Si O O O Si Si Si Si O Si Si O Si O O O Si Si O O O O O O O O O O Hf O O O Hf Hf Hf O O O Hf O O O O Hf Hf Hf Hf O Hf Hf O O O O O Hf Hf O O O Hf Hf Hf O O O O O O O Hf O O O O O O O Hf O O Hf Hf Hf O O Hf O O O O Hf O O O O O O Hf O O Nd O In Nd In O In O O Nd O Nd In O O O O O", "tags": "10011101111111000001100011010111011110101011100001010001110100000111000122221112212121111111212211222121222122221112111221121212211122112211221211111111111111111111", "positions_angstrom": [[5.632, 5.032, 14.775], [4.524, 10.298, 5.693], [1.972, 4.996, 6.239], [3.188, 0.057, 9.53], [1.587, 3.014, 12.166], [9.398, 3.902, 14.842], [3.104, 3.962, 6.81], [0.469, 6.416, 11.858], [5.652, 9.17, 11.187], [1.213, 8.841, 9.608], [10.243, 4.968, 12.186], [1.767, 10.214, 10.231], [8.205, 4.87, 14.384], [7.146, 3.362, 10.488], [4.598, 0.019, 7.331], [3.506, 0.895, 5.03], [0.924, 6.164, 6.704], [7.426, 4.479, 6.086], [9.435, 8.549, 8.403], [3.662, 3.838, 13.452], [7.7, 0.466, 14.69], [1.912, 10.171, 6.635], [0.801, 6.593, 8.274], [9.848, 1.529, 6.038], [9.564, 10.71, 12.004], [0.511, 8.314, 14.568], [3.828, 8.836, 5.469], [6.841, 8.023, 11.487], [4.62, 3.964, 6.142], [6.491, 2.883, 13.545], [3.198, 1.303, 13.697], [0.119, 7.742, 9.224], [3.237, 8.404, 7.988], [9.839, 2.813, 13.672], [4.606, 10.27, 15.455], [0.951, 7.508, 15.939], [6.766, 4.528, 13.726], [7.57, 10.186, 7.286], [9.721, 2.616, 11.042], [2.565, 8.672, 6.513], [0.709, 0.887, 9.896], [9.697, 3.078, 6.444], [-0.017, 3.369, 12.246], [4.033, 2.486, 11.37], [6.403, 6.418, 11.125], [2.15, 1.126, 5.913], [9.974, 0.565, 7.351], [9.91, 5.659, 6.32], [6.497, 2.114, 6.674], [3.059, 2.546, 12.68], [7.138, 0.727, 6.103], [9.778, 1.028, 10.638], [8.919, 4.444, 6.792], [8.658, 4.427, 8.411], [4.135, 9.626, 8.616], [7.328, 4.448, 9.316], [4.547, 8.783, 12.257], [4.228, 4.238, 14.908], [6.092, 4.233, 8.288], [1.896, 10.183, 11.794], [2.488, 2.455, 6.809], [8.942, 10.105, 8.169], [6.124, 3.7, 6.745], [1.508, 7.546, 6.03], [8.492, 1.073, 5.258], [7.371, 5.967, 9.921], [8.682, 0.41, 9.582], [0.399, 7.407, 13.204], [3.309, 4.565, 8.275], [6.03, 0.002, 5.157], [0.724, 1.404, 5.18], [1.219, 1.946, 16.143], [2.988, 2.746, 21.682], [4.738, 3.863, 21.964], [-0.509, 5.273, 21.482], [4.732, 5.234, 23.432], [-0.534, 9.636, 17.738], [8.067, 2.876, 18.048], [6.475, 5.624, 19.308], [6.491, 1.28, 23.073], [6.489, 10.523, 21.491], [8.758, 2.988, 16.041], [1.237, 10.484, 23.445], [4.712, 2.954, 18.146], [6.486, 7.997, 21.674], [4.694, 9.419, 19.682], [3.1, 1.65, 17.862], [6.712, 5.481, 12.433], [1.146, 8.194, 18.17], [3.021, 0.236, 19.381], [-0.437, 5.552, 19.398], [1.277, 2.769, 18.139], [2.976, 5.274, 21.482], [1.459, 5.541, 16.356], [8.242, 3.862, 21.966], [8.235, 5.236, 23.434], [2.636, 6.825, 17.714], [4.667, 4.15, 19.815], [8.244, 10.484, 23.443], [4.739, 10.484, 23.446], [4.736, 9.114, 21.974], [2.957, 5.567, 19.398], [2.985, 10.522, 21.49], [2.675, 9.58, 17.68], [-0.509, 2.747, 21.684], [2.982, 6.525, 23.067], [1.239, 3.864, 21.97], [-0.569, 0.346, 19.415], [-0.51, 10.524, 21.486], [-0.516, 7.998, 21.677], [4.742, 2.427, 23.493], [1.231, 7.677, 23.497], [0.194, 4.525, 17.689], [6.734, 9.493, 17.777], [4.822, 1.463, 19.561], [2.99, 1.277, 23.073], [6.416, 1.664, 17.498], [6.366, 10.561, 11.712], [-0.546, 7.027, 17.904], [1.241, 2.426, 23.5], [4.736, 7.674, 23.495], [1.225, 6.73, 19.709], [6.419, 4.16, 17.913], [6.483, 6.527, 23.062], [8.226, 6.687, 19.719], [6.481, 5.273, 21.478], [6.444, 0.23, 19.322], [8.236, 9.115, 21.97], [-0.509, 1.276, 23.074], [2.904, 4.185, 17.853], [9.576, 9.036, 14.798], [8.249, 8.102, 18.251], [6.492, 2.748, 21.679], [8.232, 7.677, 23.494], [8.408, 4.134, 19.625], [1.261, 1.363, 19.601], [1.234, 9.115, 21.97], [2.984, 7.998, 21.683], [6.73, 6.886, 17.678], [4.708, 6.638, 19.348], [1.235, 5.235, 23.444], [8.24, 2.427, 23.5], [8.29, 9.396, 19.849], [-0.516, 6.529, 23.067], [3.154, 5.273, 15.451], [9.894, 1.839, 17.98], [3.355, 4.792, 10.387], [8.073, 1.424, 19.524], [2.845, 0.741, 15.887], [8.17, 9.467, 13.022], [3.134, 9.741, 13.235], [1.948, 6.156, 11.415], [6.085, 2.104, 11.593], [0.223, 4.777, 15.051], [10.099, 7.133, 10.656], [4.76, 8.197, 17.594], [4.88, 6.362, 10.698], [9.786, 0.716, 15.755], [6.008, 1.369, 15.314], [1.589, 9.572, 14.604], [5.348, 9.179, 9.602], [1.193, 9.382, 19.824], [1.231, 4.1, 19.882], [4.502, 2.896, 15.868]]}, "notes_on_the_results": {"known_limit": "Where our DFT code holds a lanthanide's 4f shell in the core, it uses pslibrary's PAW files with an added f projector. That projector was set by agreement with VASP, so a repeat in VASP isn't wholly independent. "}, "run_times": ["melt and quench of 2 cells with the learned potential PET-MAD, 64 runs (164 atoms): 2,757 to 4,960 s each on 4 vCPUs (AMD EPYC, Intel Xeon).", "r²SCAN relaxation in our DFT code, 127 runs (164 atoms): 118 to 1,465 s each on 16 vCPUs (AMD EPYC, Intel Xeon).", "HSE06 single point in our DFT code, 4 runs (164 atoms): 840 to 1,235 s each on 16 vCPUs (Intel Xeon)."]}